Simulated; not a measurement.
{"formula": "Y3CrO6", "space_group": "R-3", "property": "magnetic ground state among collinear orders", "method": {"name": "r²SCAN+U (U = 1 eV on Cr)", "program": "dft", "known_error": "On oxides and halides with a U in our tests, it told rightly whether a magnet has a net moment or is an antiferromagnet in 158 of 184, missed measured ordered moments by 0.3 μB on average, and gave an order to 10 of 11 that really have none. Its competing phases and elements may have used one too. Put on one zero, their energies agreed within 0.13 meV per atom in nine of ten, but about one magnetic run in fifty ended in another state."}, "notes": ["The moments are spins alone, and a site's is that within a sphere whose radius is about 0.4 of its atom's shortest bond.", "A label such as Cr1 counts that element's sites, in the structure's order.", "In our tests on oxides, the gap in r²SCAN with a U missed measured ones by 0.5 eV on average, and was about as often too wide as too narrow."], "caution": "Some of these results are doubtful; see the notes after them.", "structure": {"cell": {"a": 9.345, "c": 10.662}, "sites": [["Y", "18f", 0.0426, 0.2676, 0.2017], ["Cr", "3a", 0, 0, 0], ["Cr", "3b", 0, 0, 0.5], ["O", "18f", 0.0279, 0.1841, 0.8868], ["O", "18f", 0.0284, 0.2021, 0.4031]], "relaxed_in": "r²SCAN+U (U = 1 eV on Cr)", "starting_structure": "a calculated one from the Alexandria database"}, "values": {"magnetic_order": "ferromagnetic", "kind_of_order_is_decided_in_this_method": false, "net_moment_μB_per_formula_unit": 3.0, "magnetisation_T": 0.26, "site_moments_μB": {"Cr1": 2.44, "Cr2": 2.52}, "list_of_orders": [{"order": "spins opposed in all of the Cr1–Cr2 pairs at 5.33 Å, all at 5.68 Å and none of the Cr1–Cr1 pairs at 6.46 Å", "energy_meV_per_magnetic_atom": -0.1}, {"order": "parallel spins", "energy_meV_per_magnetic_atom": 0}, {"order": "spins opposed in half of the Cr1–Cr2 pairs at 5.33 Å, half at 5.68 Å and 1/3 of the Cr1–Cr1 pairs at 6.46 Å", "energy_meV_per_magnetic_atom": 0.0}]}, "ground_state": {"method": "r²SCAN+U", "program": "dft", "energy_above_hull_meV_per_atom": 30}, "notes_on_the_results": {"notes": ["By their coarse meshes of k-points, the list's energies can be several meV off.", "The lowest orders that were compared lie within 1 meV per magnetic atom of each other, so in this method the crystal would order only below about 10 K, if at all, unless other pairs of spins couple more strongly.", "The magnetic order is undecided, since the lowest states are too close to rank with confidence. One of them has opposed spins and no net moment, and the values are for another.", "No state is clearly lower than this one, of those found from eight collinear starts. The list's distances and energies, per Cr, are from rougher runs with fewer k-points, on the structure relaxed from parallel spins. With the full k-points, and relaxed only where that promised a gain, the best other state lies 0.1 meV per Cr lower. That is so slight that parallel spins are shown by convention. In the rougher runs, an opposed order at +0.1 meV per Cr has a gap in r²SCAN+U that is 0.16 eV wider than parallel spins'. The list leaves out further states, from 0.0 up."]}}